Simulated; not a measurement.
{"formula": "CaAg2F8", "space_group": "C2/c", "property": "Bader charges", "method": {"name": "r²SCAN, with Bader's analysis of the density", "program": "our DFT code", "known_error": "In our tests on over 100 crystals, our DFT code's and VASP's mean charges of an element differed by 0.01 e in the median, and by about 0.3 e at most, in perchlorates, where our DFT code's match a calculation with all the electrons."}, "notes": ["A Bader charge is not an oxidation state: in a salt it's usually smaller, and in an alloy it also counts how the atoms share the space.", "Our own script averages the atoms' charges, and gives any maximum of the density on a bond between two like atoms of a non-metal or metalloid to those atoms.", "The remaining notes are on the crystal's structure and ground state.", "In our tests on oxides and fluorides of Cu or Ag that is beyond divalent, the gap in r²SCAN was typically 45 to 65% narrower than HSE06's, which may itself be too wide."], "caution": "The crystal's structure or ground state is in some doubt; see the notes after the results.", "values": {"mean_charges_e": {"Ag": 1.54, "Ca": 1.72, "F": -0.6}, "mean_basin_volumes_Å3": {"Ag": 14.6, "Ca": 11.7, "F": 15.6}}, "structure": {"cell": {"a": 6.049, "b": 11.323, "c": 10.384, "beta": 96.39}, "sites": [["Ag", "8f", 0.1796, 0.1095, 0.0771], ["Ca", "4e", 0, 0.8501, 0.25], ["F", "8f", 0.1652, 0.0216, 0.9168], ["F", "8f", 0.032, 0.2327, 0.9687], ["F", "8f", 0.2737, 0.2943, 0.7685], ["F", "8f", 0.281, 0.0281, 0.6745]], "relaxed_in": "r²SCAN", "starting_structure": "a calculated one from the Alexandria database"}, "ground_state": {"method": "r²SCAN", "program": "our DFT code", "energy_above_hull_meV_per_atom": 55, "magnetic_order": "none"}, "notes_on_the_results": {"notes": ["The basins leave out 6% of the cell, where the density is under 0.001 electrons per bohr³.", "The remaining notes are on the crystal's structure and ground state.", "The crystal's relaxation moved far from the starting structure.", "The crystal lies 55 meV per atom above another structure of this formula, one built by analogy with a form of HgAu₂F₈, in space group P4/mcc."]}, "run_times": {"this_property": ["Our DFT code, r²SCAN single point with Bader charges (22 atoms, 120 k-points): 11 s on 16 vCPUs (AMD EPYC)."]}}